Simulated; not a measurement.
{"formula": "WOCl4", "space_group": "I4mm", "property": "relaxed structure and ground state", "method": {"name": "revPBE", "program": "dft", "in_general": "The crystal is relaxed with density functional theory in a plane-wave PAW code, using revPBE, a GGA functional, with spin. DFT starts from a learned potential's guess (PET-MAD or PET-OMat) where that lies near the starting structure, and from the starting structure too where the guess goes far. A few collinear magnetic orders are tried wherever a moment survives, and the relaxation keeps the starting symmetry unless such an order lowers it. All this is at 0 K, for perfectly ordered crystals, without zero-point energy, spin–orbit coupling, a Hubbard U or long-range dispersion forces."}, "caution": "Some of these results are doubtful; see the notes after them.", "structure": {"cell": {"a": 10.288, "c": 5.847}, "sites": [["W", "2a", 0, 0, 0], ["O", "2a", 0, 0, 0.2894], ["Cl", "8d", 0.2181, 0, 0.9071]], "relaxed_in": "revPBE", "starting_structure": "a measured one from the Crystallography Open Database", "before_relaxation": {"space_group": "I4", "cell": {"a": 8.48, "c": 3.995}, "sites": [["W", "2a", 0, 0, 0], ["O", "2a", 0, 0, 0.455], ["Cl", "8c", 0.0669, 0.7416, 0.9211]]}}, "values": {"volume_Å3_per_atom": 51.57, "density_g_per_cm3": 1.83, "formation_energy_eV_per_atom": -1.2, "band_gap_eV": 1.98, "least_direct_gap_eV": 1.98, "magnetic_order": "none"}, "measured": ["The calculation began from the structure of COD 1537407 (Hess and Hartung, Zeitschrift für anorganische und allgemeine Chemie 344, 157, 1966)."], "notes_on_the_results": {"notes": ["Relaxed WOCl₄: space group I4mm, 6 atoms in the primitive cell, 51.57 Å³ per atom, 1.83 g/cm³", "The crystal began in space group I4 with 6 atoms in the primitive cell, and ended within 0.03 Å of this higher symmetry.", "Neighbours: W has 1 O at 1.69 Å and 4 Cl at 2.31 Å [WOCl₄ square pyramid]. O has 1 W at 1.69 Å. Cl has 1 W at 2.31 Å.", "The strongest bonds, judged by their lengths, form separate WOCl₄ groups, and the shortest contact between those is W–O at 4.16 Å.", "DFT ends in this structure from a learned potential's guess, which lay near the starting structure.", "Formation energy: −1.200 eV per atom, from bcc W (space group Im-3m), O₂ molecules and Cl₂ molecules.", "Magnetism: no moments survive from a start with parallel spins.", "Band gap (revPBE): 1.98 eV, direct, at Γ."], "on_the_method": {"caveats": ["Its layers, chains or molecules are all but unbound in this functional, so its volume probably depends on where the relaxation stopped."]}}, "run_times": {"this_calculation": ["revPBE single point (6 atoms, 81 k-points, spin-polarised): 4 s on 4 vCPUs (AMD EPYC).", "revPBE relaxation, unconverged (6 atoms, 81 k-points, 30 steps): 40 s on 4 vCPUs (AMD EPYC).", "revPBE relaxation, 3 runs (6 atoms): from 6 s (32 k-points, 2 steps) to 2.5 min (160 k-points, 27 steps) on 4 vCPUs (AMD EPYC), summing to 2.9 min.", "revPBE single point with band energies, 2 runs (6 atoms, 32 k-points): 4 s (bands at 3 k-points) and 5 s (bands at 37 k-points) on 4 vCPUs (AMD EPYC).", "Together these used 15 vCPU-minutes."]}}